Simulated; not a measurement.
{"formula": "WP2O7", "space_group": "Pa-3", "property": "electronic permittivity and Born charges", "method": {"name": "HSE06 perturbation theory, with the ions held, on the structure from r²SCAN+U (U = 3 eV on W), in its magnetic order and averaged over that order's domains", "program": "dft", "known_error": "In our tests of HSE06 on 15 magnetic insulators, beside four in which it gave no value or didn't finish, the electronic permittivity was typically 6% from the measured one, and no crystal's mean error was much over 10%, except in two compounds of Eu, whose values were 20 and 51% too high, but no tested crystal had a moment on a 4d or 5d metal."}, "notes": ["The indices and the reflectance, at normal incidence, hold well below the gap and above the vibrations, and the polarisability is by Clausius and Mossotti's relation.", "Tensors have x along a and y in the plane of a and b, and a Born tensor is that of the atom at its site's listed position, with a row for each direction of the field. An element's sites are numbered in the structure's order.", "The values leave out spin–orbit coupling.", "The remaining notes are on the crystal's structure and ground state.", "A real form can lie above another if it is made at high pressure or temperature. DFT can also misrank two forms, as r²SCAN puts rutile above anatase, and hcp Co above bcc.", "The gap in r²SCAN+U may be too narrow, but a U on Mo or W can also open a gap in a crystal that is really a metal.", "The magnetic orders were compared without spin–orbit coupling, which is strong on W, and can change which is lowest.", "r²SCAN+U can choose the wrong magnetic order, or give one to a crystal that really has none."], "caution": "Some of these results are doubtful; see the notes after them.", "structure": {"cell": {"a": 8.292}, "sites": [["W", "4a", 0, 0, 0], ["P", "8c", 0.39, 0.39, 0.39], ["O", "4b", 0.5, 0.5, 0.5], ["O", "24d", 0.0547, 0.7183, 0.4094]], "relaxed_in": "r²SCAN+U (U = 3 eV on W)", "starting_structure": "a calculated one from the Materials Project"}, "values": {"electronic_permittivity": 2.98, "refractive_index": 1.73, "principal_refractive_indices": [1.726, 1.726, 1.726], "birefringence": 0.0, "reflectance_below_the_gap": 0.071, "electronic_polarisability_Å3_per_formula_unit": 13.5, "electronic_permittivity_tensor": [[2.98, 0, 0], [0, 2.98, 0], [0, 0, 2.98]], "born_charges_e": [{"site": "W", "mean": 5.3, "tensor": [[5.3, 0.09, -0.11], [-0.11, 5.3, 0.09], [0.09, -0.11, 5.3]]}, {"site": "P", "mean": 4.7, "tensor": [[4.7, 0.04, -0.36], [-0.36, 4.7, 0.04], [0.04, -0.36, 4.7]]}, {"site": "O1", "mean": -2.14, "tensor": [[-2.14, -1.08, -1.02], [-1.02, -2.14, -1.08], [-1.08, -1.02, -2.14]]}, {"site": "O2", "mean": -2.09, "tensor": [[-1.27, -0.85, 0.12], [-0.86, -3.8, 0.73], [0.15, 0.87, -1.21]]}]}, "ground_state": {"method": "r²SCAN+U", "program": "dft", "energy_above_hull_meV_per_atom": 38, "magnetic_order": "antiferromagnetic"}, "notes_on_the_results": {"notes": ["The structure's stability wasn't tested in HSE06. In r²SCAN+U a vibration at Γ is imaginary, at 140i cm⁻¹.", "The remaining notes are on the crystal's structure and ground state.", "The crystal lies 38 meV per atom above another structure of this formula, one from the Materials Project in space group P2_1."]}, "run_times": {"this_property": ["HSE06 single point (40 atoms, 3×3×3 k-mesh, spin-polarised): 19 min on 16 vCPUs (AMD EPYC).", "HSE06 DFPT permittivity and Born charges with their ground state (40 atoms, 3×3×3 k-mesh, spin-polarised): 7.3 h on 32 vCPUs (AMD EPYC).", "Together these used 237 vCPU-hours."]}}